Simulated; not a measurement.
{"film": "amorphous In–Ga–Zn oxide (In:Ga:Zn = 4:1:1)", "defect": "one added H", "method": "Plane-wave PAW DFT in VASP 6.6.1, with the potentials In_d, Ga_d_GW, Zn, O and H, at 450 eV, in a periodic amorphous cell of about 72 metal atoms, made self-consistent at the one k-point (¼, ¼, ¼). Each run begins with a rough one in PBEsol, which in a charged cell gives a BRMIX warning, as it starts from neutral atoms. Every run is a single point at a structure that r²SCAN relaxed in our DFT code, in a cell that a learned potential had quenched. A defect's structure is a minimum from a search about one site. It needn't be the lowest there, nor its charge the stable one. The cell has one defect for about 100 O, and a uniform background cancels any charge. Its O are matched to the perfect film's by the least movement, which also names any vacant site, and a distance from the defect is from the nearest of that site and its H. r²SCAN and LAK are meta-GGAs, and HSE06 is a screened hybrid. A shift is a core electron's binding energy, as XPS sees it, less its element's mean in the perfect cell. An initial-state shift has no hole, and is that of the depth of r²SCAN's 1s level, for the metals too. A shift with the hole comes from the cost in total energy of taking an electron from one atom's O 1s, In 3d, Ga 2p or Zn 2p shell and out of the cell, while the valence electrons relax, without spin, and the atoms and the other core electrons are held. That cost less the 1s level's depth is set against its mean over eight O, or two atoms of that metal, drawn at random from the perfect cell, and the difference is added to the initial-state shift. A defect's cell is aligned with the perfect one on the levels of the half of the atoms that lie furthest from the defect. The atoms described are any hydroxyl's O, the nearest metal to any H on metal and, where electrons are trapped, the nearby metal or pair of metals whose spheres gain most s electrons in r²SCAN. Beside an H, those must also match the metals that hold the electrons in our DFT code. If that leaves no O or no metal, the most changed one is added, which is that within 4 Å whose 1s level the defect moves most, up or down. In, Ga and Zn count as bonded to O within 2.65, 2.35 and 2.5 Å, and to H within 2.45, 2.2 and 2.25, and H to O within 1.3.", "film's_making": "The film is modelled by 7 cubic, periodic and stoichiometric cells of 174 atoms, with no surface and no hydrogen of their own. A learned potential cooled each from a melt, at 10 K/ps from 1,900 to 700 K, at no pressure. 1 more of this film's cells was dropped for beginning to crystallise. r²SCAN relaxed the cells to zero pressure, though a cube keeps a shear stress of about 1 GPa, and aged them: it put a vacancy (neutral, and +2) or a proton at each O, or a hydride beside each metal atom, relaxed, undid that and relaxed again, and kept any form that was over 0.04 eV lower with no O–O or metal–metal bond. A wider search can still find lower ones. A sputtered or ALD film isn't made so, and its structure may differ.", "known_errors": "An initial-state shift can have the wrong sign beside a defect: in our first 450 or so defects, r²SCAN's hole added 0.4 to 1.0 eV at a hydroxyl, and took 0.3 to 1.0 eV from a metal with trapped electrons, 0.2 ± 0.1 from a hydride's metal and 0.1 ± 0.2 from an O beside a vacancy. Beside a charged defect that was alone, with no free carriers, the shifts would be roughly 0.2 eV higher for each positive charge and lower for each negative one, which can be 100% of them, and that isn't added. The few drawn atoms leave the zero of the shifts with a hole unsure by about 0.04 eV, or 8% of a shift of 0.5 eV. In five defects' cells, a cutoff of 600 eV or four k-points moved r²SCAN's shifts by at most 0.01 eV, or 2% of their mean size. Between gases, such shifts were within about 5% of those of PySCF with all electrons, though each metal had only two or three gases. No larger cell was tried, and no second code has repeated a film.", "lab_check": "Against hydroxyls' measured O 1s shifts in eight crystalline hydroxides and oxyhydroxides, r²SCAN's were 14% (0.16 eV) off on average, mostly too small, which passes our bar of 25%. LAK's and HSE06's were 12% off. In amorphous InGaZnO₄, ZnGa₂O₄ and ZnAl₂O₄, seven separations of O 1s from a metal's line, less the same in that metal's own oxide, were 92% (0.23 eV) off in r²SCAN, which misses that bar, though the sources themselves scatter by 0.1 to 0.3 eV. The shifts of metal–metal bonds in GaSe and InSe had the right sign and were 33% too small, but are too few for a test. No shift at a vacancy or a hydride was checked.", "series": "XPS shifts: added H atoms in amorphous In–Ga–Zn oxide (In:Ga:Zn = 4:1:1)", "cell": {"name": "cell 2, site 136", "atoms_with_no_defect": "In48 Ga12 Zn12 O102", "side_Å": 13.23, "film's_density_g/cm³": 6.37}, "charge": "−1", "hydrogen_is": "H on metal", "atoms_within_4_Å_of_the_defect_or_described_below,_by_their_numbers_in_this_cell,_xyz_in_Å": "H 174: 0.00 0.00 0.00; In 8: 0.30 -1.69 -0.68; In 2: 0.03 1.31 1.39; O 126: 1.83 -0.54 -1.70; O 113: -1.37 0.05 2.26; O 135: -1.35 0.74 -2.23; O 110: -1.08 -2.57 0.67; O 132: -1.02 2.72 0.12; O 96: 1.76 2.27 0.54; O 74: 1.73 -2.40 0.92; Zn 65: -2.51 -1.24 1.35; O 103: 1.48 0.27 2.84; In 35: 0.49 0.51 -3.19; Ga 54: -1.78 2.34 -1.47; In 32: 2.92 1.14 -1.15; O 136: -0.08 -1.58 -2.99; O 137: 1.50 2.13 -2.43; Zn 62: -0.11 -0.71 3.51; In 1: 3.00 -1.05 1.99; O 114: 1.19 -3.38 -1.62; O 118: -0.52 2.82 2.78; O 150: 3.98 -0.17 0.39", "about_this_form": ["This form came from a search for H on metal, which usually isn't the lowest at this charge: in r²SCAN a hydroxyl beside a metal–metal bond is often lower."], "atoms": [{"line": "O 1s of atom 113", "is": "the most changed O within 4 Å", "neighbours_(and_how_many_O_each_metal_has)": "Zn at 1.93 Å (4 O), Zn at 1.95 Å (5 O), In at 2.08 Å (5 O)", "from_the_defect_Å": 2.64, "in_the_perfect_film": "Zn at 1.96 Å (4 O), In at 2.02 Å (5 O), In at 2.12 Å (6 O)", "moved_from_there_Å": 1.76, "initial-state_shift_in_r²SCAN_eV": -0.83, "of_which_the_change_from_the_perfect_film_eV": -0.51, "shift_with_the_hole_eV": {"r²SCAN": -1.0, "LAK": -1.07, "HSE06": -1.08}}, {"line": "In 3d of atom 8", "is": "the nearest metal to an H on metal", "neighbours": "O at 2.13, 2.14, 2.17, 2.27 and 2.34 Å; H at 1.85 Å; nearest metal In at 3.15 Å", "from_the_defect_Å": 1.84, "in_the_perfect_film": "O at 2.12, 2.13, 2.15, 2.16, 2.23 and 2.46 Å; nearest metal Zn at 3.09 Å", "moved_from_there_Å": 0.12, "initial-state_shift_in_r²SCAN_eV": 0.14, "of_which_the_change_from_the_perfect_film_eV": 0.19, "shift_with_the_hole_eV": {"r²SCAN": -0.04, "LAK": -0.07, "HSE06": -0.04}}], "other_atoms_within_4_Å": {"columns": "the atom (and its neighbours), its distance from the defect in Å, its initial-state shift in r²SCAN, and the change in that from the perfect film, in eV", "rows": ["In 2 (5 O and 1 H, was 5 O) 1.91 -0.36 -0.18", "O 126 (In4) 2.56 -0.34 -0.21", "O 135 (In2Ga) 2.72 -0.04 -0.01", "O 110 (In3Zn) 2.87 0.12 0.31", "O 132 (InGaZn2) 2.91 -0.03 0.02", "O 96 (In3Zn) 2.93 0.17 -0.10", "O 74 (In4) 3.10 0.15 0.13", "Zn 65 (5 O, was 4 O) 3.11 -0.13 -0.30", "O 103 (In3Zn) 3.21 0.19 -0.38", "In 35 (6 O) 3.27 -0.39 0.03", "Ga 54 (4 O) 3.29 -0.31 -0.01", "In 32 (6 O) 3.34 -0.13 0.01", "O 136 (In4) 3.38 -0.31 0.04", "O 137 (In3) 3.57 -0.40 0.00", "Zn 62 (4 O, was 3 O) 3.58 -0.63 -1.36", "In 1 (5 O, was 6 O) 3.75 0.00 -0.09", "O 114 (In4) 3.94 -0.13 0.03", "O 118 (In3) 4.00 -0.35 -0.19", "O 150 (In4) 4.00 0.12 0.01"]}, "initial-state_shifts_in_r²SCAN_of_the_cell's_102_O": {"mean_change_from_the_perfect_film_of_the_13_within_4_Å_eV": -0.06, "greatest_eV": {"here": 0.91, "at_the_same_sites_in_the_perfect_film": 0.87}, "number_over_+0.8_eV": {"here": 1, "at_the_same_sites_in_the_perfect_film": 1}}, "rough_addition_to_the_shifts_beside_the_defect_if_it_were_alone,_with_no_background_or_free_carriers,_as_a_point_charge_in_the_film's_calculated_static_permittivity_eV": -0.18, "mean_seconds_for_one_hole_on_16_vCPUs,_with_the_last_two_starting_from_r²SCAN's_orbitals": {"the start in PBEsol": 375, "r²SCAN": 622, "LAK": 712, "HSE06": 3298}, "run_times": ["r²SCAN ground state, with core levels and field gradients, in VASP, 2 runs (174 to 175 atoms): 907 to 924 s each on 16 vCPUs (AMD EPYC).", "single points with a core hole in r²SCAN, then LAK, then HSE06, in VASP, 2 runs (175 atoms): 4,634 to 5,384 s each on 16 vCPUs (AMD EPYC, Intel Xeon).", "LAK ground state, with core levels and field gradients, in VASP (175 atoms): 709 s on 16 vCPUs (Intel Xeon).", "HSE06 ground state, with core levels and field gradients, in VASP (175 atoms): 3,309 s on 16 vCPUs (AMD EPYC)."]}